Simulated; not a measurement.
{"formula": "Ti3NiIr2ZnAl2", "space_group": "Amm2", "property": "electric field gradients and quadrupole couplings", "method": {"name": "r²SCAN", "program": "our DFT code", "known_error": "These runs use's own PAW data, which differ from the ground state's."}, "notes": ["The gradients are for atoms at rest. Vzz is the tensor's principal value of largest size. A coupling is the size of eQVzz/h, for the isotope's tabulated quadrupole moment Q (Stone, IAEA, INDC(NDS)-0833, 2021). A site's number counts its element's sites in the structure's order.", "Spin–orbit coupling is left out, which can move the gradients at and beside Ir. In our tests it moved some heavy elements' by next to nothing, and Bi's in Bi₂Se₃ by over half."], "caution": "Some of these results are doubtful; see the notes after them.", "structure": {"cell": {"a": 2.977, "b": 12.3, "c": 7.16}, "sites": [["Ti", "2a", 0, 0, 0], ["Ti", "4d", 0, 0.1908, 0.4052], ["Ni", "2a", 0, 0, 0.6026], ["Ir", "4e", 0.5, 0.1702, 0.0983], ["Zn", "2b", 0.5, 0, 0.3308], ["Al", "4e", 0.5, 0.1313, 0.7367]], "relaxed_in": "r²SCAN", "starting_structure": "a calculated one from the Open Quantum Materials Database"}, "values": {"sites": {"Ti1": {"Vzz_1e21_V_per_m2": 3.51, "asymmetry": 0.65, "isotope": "49Ti", "quadrupole_coupling_size_MHz": 21.0, "highest_NQR_line_MHz": 4.29}, "Ti2": {"Vzz_1e21_V_per_m2": -2.79, "asymmetry": 0.86, "isotope": "49Ti", "quadrupole_coupling_size_MHz": 16.6, "highest_NQR_line_MHz": 3.29}, "Ni": {"Vzz_1e21_V_per_m2": 3.3, "asymmetry": 0.2, "isotope": "61Ni", "quadrupole_coupling_size_MHz": 12.9, "highest_NQR_line_MHz": 6.5}, "Ir": {"Vzz_1e21_V_per_m2": 17.8, "asymmetry": 0.17, "Vzz_axis": "along a", "isotope": "191Ir", "quadrupole_coupling_size_MHz": 352, "highest_NQR_line_MHz": 177}, "Zn": {"Vzz_1e21_V_per_m2": 3.92, "asymmetry": 0.34, "isotope": "67Zn", "quadrupole_coupling_size_MHz": 11.6, "highest_NQR_line_MHz": 3.39}, "Al": {"Vzz_1e21_V_per_m2": 1.41, "asymmetry": 0.23, "isotope": "27Al", "quadrupole_coupling_size_MHz": 4.98, "highest_NQR_line_MHz": 1.48}}}, "ground_state": {"method": "r²SCAN", "program": "our DFT code", "energy_above_hull_meV_per_atom": 26, "magnetic_order": "none"}, "notes_on_the_results": {"notes": ["By Löwdin's projections in our DFT code, Ir's d orbitals hold 8.03 electrons, and dxy + dx²−y² − (dxz + dyz)/2 − dz² is +0.10, with z along the axis of Vzz. These counts move charge from anions to cations, so they compare only between sites with like neighbours, and to about 0.03 electron. A positive imbalance makes Vzz more positive, but uneven p orbitals, which aren't counted, often outweigh it.", "The gradient at Ir is less sure than the known error says.", "The gradient at Ni is less sure than the known error says. In our repeats of gradients over 0.3 × 10²¹ V/m² that passed our other checks, our DFT code's and VASP's sizes differed by over a quarter at 17 of 48 sites of Ni, against 4% of the sites of most other elements.", "At Ti1, Ti2, Ni, Zn and Al, a coarser mesh of k-points may change the gradient by up to a quarter, or by 0.04 × 10²¹ V/m² where it is small.", "Where the asymmetry is near 1, Vzz's sign and axis say little."]}, "run_times": {"this_property": ["Our DFT code, r²SCAN single point with electric field gradients (9 atoms, 3,072 k-points): 2.0 min on 4 vCPUs (Intel Xeon).", "Our DFT code, r²SCAN single point with electric field gradients on a coarser k-mesh as a check (9 atoms, 1,428 k-points): 61 s on 4 vCPUs (Intel Xeon).", "Our DFT code, r²SCAN single point (9 atoms, 660 k-points): 51 s on 4 vCPUs (AMD EPYC).", "Together these used 15 vCPU-minutes."]}}